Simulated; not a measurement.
{"formula": "Rb2NdPuO6", "space_group": "Fm-3m", "property": "relaxed structure and formation energy", "method": {"name": "r²SCAN", "program": "our DFT code", "known_error": "On compounds of Pa to Cm in our tests, with or without rVV10, it missed over 50 measured formation enthalpies by 0.07 to 0.08 eV per atom and 147 volumes by 2.2% on average."}, "notes": ["A learned potential took the relaxation's first steps, and DFT finished it. No distortion of lower symmetry was looked for, except any that an order of spins or orbitals brings, so the crystal may be unstable against one.", "The values with spin–orbit coupling rest on a further run, with no atom moved and the spins started along c. All the others leave it out.", "The hull is built from a list of measured and predicted phases of these elements, in the same method. Most of those were relaxed by a learned potential and then loosely by DFT, which in a few left the potential's cell as it was.", "The density takes Pu's mass number as 244.", "The formation energy is relative to bcc Rb, double hcp Nd, distorted δ-Pu (not its usual form, antiferromagnetic in r²SCAN, unlike the real metal) and O₂ molecules.", "Our list of phases has no other structure of this formula, so none was compared.", "Nd is calculated as trivalent, with its 4f electrons held in the core, so their moment and levels are left out. Its PAW file is pslibrary's, regenerated with an added f projector that was set by agreement with VASP.", "Holding 4f in the core leaves false steps in formation energy from one lanthanide to the next. In our tests against measurement, and relative to La₂O₃, the sesquioxides in plain r²SCAN are bound too weakly by 0.4 eV for each Pr, 0.25 for Nd and 0.1 for Sm, and too strongly by up to 0.1 for Tb to Er and 0.2 for Tm. Gd's and Lu's, with 4f in the valence, are 0.15 and 0.2 too weak on that scale. The steps are smaller in alloys. The energy above the hull mostly cancels these steps. A frozen 4f shell overstates the lanthanides' contraction. In our r²SCAN tests against measured cells, insulators' volumes were typically 2% too large with Pr or Nd and 1 to 2% too small with Dy to Tm, against 0.5% too large with Y, La or Lu.", "A partly filled 5f shell has several states in r²SCAN, and a calculation can end in one that is up to 0.1 eV per atom above the lowest, with another gap and another ranking of the magnetic orders.", "The moments on plutonium are the spins alone, without the orbital moment, which opposes the spin and is usually as large or larger. The real moments on plutonium, and their order, may be quite different, or they may vanish.", "Plutonium has no stable isotope, so this crystal is radioactive.", "Its gap is called direct or indirect in the zone of the magnetic cell, which is twice as large as the crystal's primitive cell and folds its bands. r²SCAN puts the filled 5f levels of plutonium too high and the empty ones too low, so the real gap may be much wider than r²SCAN's, as it was by 1.5 to 2 eV in our tests of three dioxides.", "The formation energy isn't corrected for spin–orbit coupling.", "With spin–orbit coupling a gap in r²SCAN is usually too narrow, so it needn't be nearer the real one than the gap without.", "Its values with spin–orbit coupling are our DFT code's without it, plus the changes that VASP finds in r²SCAN, since our DFT code can't add it with our PAW files that hold 4f electrons in the core.", "r²SCAN can choose the wrong magnetic order, or give one to a crystal that really has none."], "values": {"formation_energy_eV_per_atom": -2.664, "energy_above_hull_meV_per_atom": 0, "band_gap_eV": 2.15, "gap_is_direct": false, "least_direct_gap_eV": 2.18, "density_g_per_cm3": 6.52, "volume_Å3_per_atom": 16.7, "magnetic_order_without_4f_moments": "antiferromagnetic", "kind_of_order_is_decided_in_this_method": true, "net_moment_without_4f_moments_μB_per_formula_unit": 0.0, "band_gap_with_spin_orbit_eV": 1.59, "dimensions_of_bonding": 3, "is_polar": false, "nearest_neighbours_Å": {"Pu–O": 2.01, "Nd–O": 2.36, "Rb–O": 3.1}, "neighbours": {"Rb": "12 O at 3.10 Å [RbO₁₂ cuboctahedron]", "Nd": "6 O at 2.36 Å [NdO₆ octahedron]", "Pu": "6 O at 2.01 Å [PuO₆ octahedron]", "O": "1 Pu at 2.01 Å, 1 Nd at 2.36 Å and 4 Rb at 3.10 Å"}, "shortest_distances_of_other_pairs_Å": {"Rb–Nd": 3.79, "Rb–Pu": 3.79}, "lowest_mixture_of_other_formulas": [{"formula": "Rb2PuO4", "space_group": "I4/mmm", "share_of_atoms": 0.7, "formation_energy_eV_per_atom": -2.46, "structure_is_from": "the Materials Project"}, {"formula": "Nd2O2(O2)", "space_group": "C2/m", "share_of_atoms": 0.3, "formation_energy_eV_per_atom": -3.077, "structure_is_from": "the Materials Project"}], "energy_above_that_mixture_meV_per_atom": -19}, "structure": {"cell": {"a": 8.741}, "sites": [["Rb", "8c", 0.25, 0.25, 0.25], ["Nd", "4a", 0, 0, 0], ["Pu", "4b", 0.5, 0.5, 0.5], ["O", "24e", 0.2703, 0, 0]], "relaxed_in": "r²SCAN", "before_relaxation": {"source": "a calculated one from the Alexandria database", "space_group": "Fm-3m", "cell": {"a": 8.819}, "sites": [["Rb", "8c", 0.25, 0.25, 0.25], ["Nd", "4a", 0, 0, 0], ["Pu", "4b", 0.5, 0.5, 0.5], ["O", "24e", 0.2698, 0, 0]]}}, "notes_on_the_results": {"notes": ["Through its 6 O, Nd shares corners with 6 Pu. Through its 6 O, Pu shares corners with 6 Nd. That count leaves out Rb.", "In VASP's r²SCAN, the gap with spin–orbit coupling is 1.61 eV, against 2.17 eV without it. Its band edges weren't searched for again with spin–orbit coupling, so its gap with that may be too wide."]}, "run_times": {"relaxation_and_ground_state": ["The learned potential PET-OMat, first guess at the structure, which DFT may not use (10 atoms): 12 s on 4 vCPUs (AMD EPYC).", "Our DFT code, r²SCAN single point, 7 runs: from 5 s (10 atoms, 4×4×4 k-mesh, light settings) to 58 s (20 atoms, 32 k-points, spin-polarised, light settings) on 4 vCPUs (Intel Xeon), summing to 2.8 min.", "Our DFT code, r²SCAN single point, 3 runs (20 atoms, spin-polarised): from 10 s (108 k-points) to 19 s (32 k-points, light settings) on 16 vCPUs (Intel Xeon), summing to 45 s.", "Our DFT code, r²SCAN relaxation (10 atoms, 4×4×4 k-mesh, spin-polarised, 4 steps): 39 s on 4 vCPUs (Intel Xeon).", "Our DFT code, r²SCAN single point with band energies, 3 runs (20 atoms, 108 k-points, spin-polarised): from 27 s (bands at 30 k-points) to 33 s (bands at 40 k-points) on 16 vCPUs (Intel Xeon), summing to 89 s."]}}